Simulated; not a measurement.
{"formula": "GeAs2Se4", "space_group": "R-3m", "property": "band gap", "method": {"name": "HSE06, without phonons or spin–orbit coupling, but for the values that name the coupling", "program": "dft"}, "notes": ["HSE06's band edges were sought on its k-mesh, at points where the ground state's bands lie at or near their edges, and where its own levels pointed to a narrower gap. So a place that symmetry doesn't fix is usually taken from those bands, and is only rough.", "In our tests on 16 gaps under 4 eV, HSE06 with the coupling was 0.2 eV narrower than measured on average, and it can be 1 eV narrower in an ionic crystal.", "Coordinates of k are in the reciprocal axes of the conventional cell."], "values": {"band_gap_eV": 0.83, "gap_type": "indirect, but nearly direct", "valence_top_at": "near k = (0.2, 0, 1.05)", "conduction_bottom_at": "zone-boundary point k = (0, 0, 1.5)", "least_direct_gap_eV": 0.85, "least_direct_gap_at": "zone-boundary point k = (0, 0, 1.5)", "band_gap_with_spin_orbit_eV": 0.76}, "structure": {"cell": {"a": 3.82, "c": 37.699}, "sites": [["Ge", "3a", 0, 0, 0], ["As", "6c", 0, 0, 0.4239], ["Se", "6c", 0, 0, 0.1282], ["Se", "6c", 0, 0, 0.2896]], "relaxed_in": "r²SCAN+rVV10", "starting_structure": "a calculated one, made by putting other elements into a structure from the Materials Project or the Crystallography Open Database and relaxing it with the learned potential PET-OMat"}, "ground_state": {"method": "r²SCAN+rVV10", "program": "dft", "energy_above_hull_meV_per_atom": 73, "band_gap_eV": 0.62, "magnetic_order": "none"}, "notes_on_the_results": {"notes": ["The gap with spin–orbit coupling is HSE06's, less the 0.07 eV that the coupling takes from the gap in r²SCAN on this structure."], "on_the_method": {"known_error": "In our tests on 27 semiconductors to which it gave under 1 eV, HSE06 missed the measured gap by 0.2 eV on average."}}, "run_times": {"this_property": ["HSE06 single point with band energies (7 atoms, 98 k-points, bands at 7 k-points): 1.7 min on 16 vCPUs (AMD EPYC).", "r²SCAN single point, 2 runs (7 atoms): 3 s (100 k-points) and 5 s (256 k-points) on 4 vCPUs (AMD EPYC).", "r²SCAN single point with band energies, 3 runs (7 atoms, 128 k-points): from 3 s (bands at 11 k-points) to 8 s (bands at 89 k-points) on 4 vCPUs (AMD EPYC), summing to 16 s.", "r²SCAN+SOC single point with band energies (7 atoms, 98 k-points, with a search for the band edges): 79 s on 16 vCPUs (AMD EPYC).", "Together these used 50 vCPU-minutes.", "Of these, the runs added for a study of the band edges with spin–orbit coupling used 23 vCPU-minutes."]}}